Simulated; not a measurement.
{"formula": "Hf4CrZn3", "space_group": "P4/mmm", "property": "electric field gradients and quadrupole couplings", "method": {"name": "r²SCAN", "program": "dft", "known_error": "In our tests on 74 crystals, none a known magnet or with a U, 83 quadrupole couplings lay typically 10% from the measured ones, but small ones can be far off, and in four salts with nearly degenerate d orbitals Fe's Mössbauer splittings were mostly 1.6 to 3 times too large."}, "notes": ["The gradients are for atoms at rest. Vzz is the tensor's principal value of largest size. A coupling is the size of eQVzz/h, for the isotope's tabulated quadrupole moment Q (Stone, IAEA, INDC(NDS)-0833, 2021). A site's number counts its element's sites in the structure's order.", "Spin–orbit coupling is left out, which can move the gradients at and beside Hf. In our tests it moved some heavy elements' by next to nothing, and Bi's in Bi₂Se₃ by over half.", "The gradients are those of the magnetic state, whose order, uneven filling of the orbitals or slight distortion can give a site a gradient or an asymmetry that the structure's symmetry forbids. Where it makes a site's atoms differ, the largest is given. An NQR line leaves out the hyperfine field of that order, which would split it.", "The remaining notes are on the crystal's structure and ground state.", "r²SCAN puts the magnetic metals Cr, Fe and Co too low in energy beside many of their compounds, so one that has been made can seem unstable, most of all where that element is among its competing phases.", "r²SCAN can give a metal moments that are too large, or that the real one lacks, and can choose the wrong order."], "caution": "Some of these results are doubtful; see the notes after them.", "values": {"sites": {"Hf1": {"Vzz_1e21_V_per_m2": 1.83, "asymmetry": 0.0, "isotope": "177Hf", "quadrupole_coupling_size_MHz": 149, "highest_NQR_line_MHz": 31.9}, "Hf2": {"Vzz_1e21_V_per_m2": 2.09, "asymmetry": 0.0, "isotope": "177Hf", "quadrupole_coupling_size_MHz": 170, "highest_NQR_line_MHz": 36.5}, "Cr": {"Vzz_1e21_V_per_m2": 1.02, "asymmetry": 0.0, "isotope": "53Cr", "quadrupole_coupling_size_MHz": 3.71, "highest_NQR_line_MHz": 1.86}, "Zn1": {"Vzz_1e21_V_per_m2": 0.07, "asymmetry": 0.0, "Vzz_axis": "along c", "isotope": "67Zn", "quadrupole_coupling_size_MHz": 0.212, "highest_NQR_line_MHz": 0.064}, "Zn2": {"Vzz_1e21_V_per_m2": 0.2, "asymmetry": 0.0, "Vzz_axis": "along c", "isotope": "67Zn", "quadrupole_coupling_size_MHz": 0.577, "highest_NQR_line_MHz": 0.173}}}, "structure": {"cell": {"a": 3.253, "c": 13.279}, "sites": [["Hf", "2g", 0, 0, 0.1215], ["Hf", "2g", 0, 0, 0.3743], ["Cr", "1c", 0.5, 0.5, 0], ["Zn", "1d", 0.5, 0.5, 0.5], ["Zn", "2h", 0.5, 0.5, 0.2493]], "relaxed_in": "r²SCAN", "starting_structure": "a calculated one from the Alexandria database"}, "ground_state": {"method": "r²SCAN", "program": "dft", "energy_above_hull_meV_per_atom": 47, "magnetic_order": "ferromagnetic", "kind_of_order_is_decided_in_this_method": false}, "notes_on_the_results": {"notes": ["At Zn1, a coarser mesh of k-points changes the gradient by 26%.", "At Zn2, a coarser mesh of k-points changes the gradient by 11%.", "At Hf1, Hf2 and Cr, a coarser mesh of k-points may change the gradient by up to a quarter, or by 0.04 × 10²¹ V/m² where it is small.", "The remaining notes are on the crystal's structure and ground state.", "The magnetic order is undecided, since the lowest states are too close to rank with confidence."]}, "run_times": {"this_property": ["r²SCAN single point with electric field gradients, 2 runs (8 atoms, spin-polarised): 32 s (1,350 k-points) and 2.2 min (2,888 k-points) on 16 vCPUs."]}}